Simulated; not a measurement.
{"formula": "BaY2O4", "space_group": "Pnma", "property": "surface energy and band edges", "of": {"face": "(1 0 0)", "termination": "half a plane of Ba, with O at 0.42 Å beneath it as cut"}, "method": {"name": "r²SCAN on a slab, with HSE06 for the band edges that are marked so", "program": "dft", "known_error": "In our tests on ten faces, ionisation energies were on average 0.4 eV off in HSE06 and 0.8 in r²SCAN, and up to 1.1 and 1.7 too low (MgO), and seven faces' affinities 0.3 and 0.4 eV off on average, and up to 0.9 and 1.2; the surface energy is untested."}, "notes": ["The band edges are the crystal's own, and leave out the face's states in the gap.", "The cut leaves half of one plane on each side, and a face that ends in a whole plane can have very different values.", "The cut breaks 19.1 Ba–O (2.71 to 2.93 Å) and 4.8 Y–O (2.30 Å) bonds per nm², for the two new faces together.", "The slab is bare and stoichiometric. A learned potential (PET-OMat) chose its cut and starting positions, from which r²SCAN relaxed it, with its middle held. A reconstruction may have been missed.", "The remaining notes are on the crystal's structure and ground state.", "The gap in r²SCAN is typically 20 to 30% too narrow, by our tests."], "caution": "The crystal's structure or ground state is in some doubt; see the notes after the results.", "values": {"surface_energy_J_per_m2": 0.99, "ionisation_energy_eV": 3.35, "electron_affinity_eV": -0.51, "ionisation_energy_hse06_eV": 4.0, "electron_affinity_hse06_eV": -0.84, "gap_at_face_eV": 2.63, "empty_surface_states_below_conduction_bottom_eV": 1.22, "tensile_surface_stress_averaged_over_directions_N_per_m": 0.5, "outer_atoms_move_out_from_slab_middle_A": {"Ba": -0.1}}, "structure": {"cell": {"a": 10.412, "b": 3.455, "c": 12.126}, "sites": [["Ba", "4c", 0.2468, 0.25, 0.149], ["Y", "4c", 0.0736, 0.25, 0.3888], ["Y", "4c", 0.078, 0.25, 0.8911], ["O", "4c", 0.0709, 0.25, 0.5742], ["O", "4c", 0.2906, 0.25, 0.8406], ["O", "4c", 0.384, 0.25, 0.5183], ["O", "4c", 0.4814, 0.25, 0.283]], "relaxed_in": "r²SCAN", "starting_structure": "a calculated one from the Materials Project", "slab": {"atoms": 112, "thickness_A": 20.8, "surface_cell": {"a": 6.91, "b": 12.13, "gamma": 90.0}}}, "ground_state": {"method": "r²SCAN", "program": "dft", "energy_above_hull_meV_per_atom": 0, "magnetic_order": "none"}, "notes_on_the_results": {"notes": ["Relaxing forms new Ba–O bonds of 2.44 Å in place of severed ones.", "The remaining notes are on the crystal's structure and ground state.", "Learned potentials relaxed some other structures of this formula and put them higher, and DFT didn't calculate them, so one may still be lower."]}, "run_times": {"this_property": ["The learned potential PET-OMat, first guess at the structure, which DFT may not use (28 atoms): 9 s on 4 vCPUs (AMD EPYC).", "The learned potential PET-OMat, screening and relaxations of candidate slabs, 4 runs: from 57 s (at most 128 atoms, 1 face) to 9.9 min (at most 128 atoms, 13 faces) on 16 vCPUs, summing to 15 min.", "r²SCAN relaxation in a fixed cell, 5 runs (cell with vacuum): from 59 s (28 atoms, 10 k-points, 5 steps) to 24 min (112 atoms, 6 k-points, 6 steps) on 16 vCPUs, summing to 55 min.", "r²SCAN single point, 5 runs: from 17 s (28 atoms, 8 k-points, cell with vacuum) to 39 s (28 atoms, 12 k-points, cell with vacuum) on 4 vCPUs (AMD EPYC), summing to 2.1 min.", "r²SCAN single point, 6 runs: from 18 s (56 atoms, 18 k-points) to 5.7 min (84 atoms, 12 k-points, cell with vacuum) on 16 vCPUs, summing to 10 min.", "r²SCAN single point with band energies, 2 runs (cell with vacuum): 1.8 min (56 atoms, 12 k-points, bands at 23 k-points) and 13 min (112 atoms, 6 k-points, bands at 14 k-points) on 16 vCPUs.", "r²SCAN single point with band energies, 2 runs (28 atoms, bands at 1 k-point): 16 s (12 k-points) and 16 s (24 k-points) on 4 vCPUs (AMD EPYC).", "HSE06 single point, 3 runs: from 69 s (28 atoms, 12 k-points) to 11 min (56 atoms, 2 k-points, cell with vacuum) on 16 vCPUs, summing to 19 min.", "Together these used 31 vCPU-hours.", "These runs were for 4 cuts of its faces together."]}}